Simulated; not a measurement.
{"formula": "FePd3Pt4", "space_group": "I4/mmm", "property": "surface energy and work function", "of": {"face": "(1 1 4)", "termination": "FePd3Pt4, with FePd3Pt4 at 2.25 Å beneath it as cut"}, "method": {"name": "r²SCAN on a slab", "program": "dft", "known_error": "In our r²SCAN tests on four faces of Fe and Ni, work functions were 0.25 to 1.0 eV too low, and Fe's mean surface energy matched measurement; other magnets' are untested."}, "notes": ["The slab was started in the crystal's magnetic order, and no other was tried at the face.", "The surface stress is rough: in our test on one face of a metal, it went from 0.8 to 1.9 N/m with the mesh and the thickness.", "The moments are sizes, for each element's outermost atoms, however deep those lie. Each is within a sphere whose radius is about 0.4 of its atom's shortest bond, so a change in that bond at the face changes the value by that alone.", "The slab is bare and stoichiometric. A learned potential (PET-OMat) chose its cut and starting positions, from which r²SCAN relaxed it. A reconstruction may have been missed, and no other thickness was tried.", "The values leave out spin–orbit coupling.", "The remaining notes are on the crystal's structure and ground state.", "r²SCAN puts the magnetic metals Cr, Fe and Co too low in energy beside many of their compounds, so one that has been made can seem unstable, most of all where that element is among its competing phases.", "r²SCAN can give a metal moments that are too large, or that the real one lacks, and can choose the wrong order."], "structure": {"cell": {"a": 3.897, "c": 15.632}, "sites": [["Fe", "2a", 0, 0, 0], ["Pd", "2b", 0, 0, 0.5], ["Pd", "4e", 0, 0, 0.2521], ["Pt", "8g", 0, 0.5, 0.1205]], "relaxed_in": "r²SCAN", "starting_structure": "a calculated one from the Alexandria database", "slab": {"atoms": 40, "thickness_A": 11.3, "surface_cell": {"a": 5.51, "b": 9.95, "gamma": 73.9}}}, "values": {"surface_energy_J_per_m2": 1.69, "work_function_eV": 5.29, "tensile_surface_stress_averaged_over_directions_N_per_m": 3.2, "outer_atoms_move_out_from_slab_middle_A": {"Pt": -0.03, "Pd": 0.02, "Fe": -0.12}, "moment_within_spheres_of_topmost_atoms_μB": {"Pt": 0.3, "Pd": 0.25, "Fe": 3.59}, "their_moment_within_spheres_in_the_crystal_μB": {"Pt": 0.42, "Pd": 0.39, "Fe": 3.57}}, "ground_state": {"method": "r²SCAN", "program": "dft", "energy_above_hull_meV_per_atom": 2, "magnetic_order": "ferromagnetic"}, "notes_on_the_results": {"notes": ["The cut breaks 22.8 Pd–Pt (2.71 to 2.83 Å), 7.6 Fe–Pt (2.71 Å), 7.6 Pt–Pt (2.76 Å), 3.8 Fe–Pd (2.76 Å) and 3.8 Pd–Pd (2.76 Å) bonds per nm², for the two new faces together."]}, "run_times": {"this_property": ["The learned potential PET-OMat, first guess at the structure, which DFT may not use (8 atoms): 10 s on 4 vCPUs (AMD EPYC).", "The learned potential PET-OMat, screening and relaxations of candidate slabs, 3 runs (at most 96 atoms): from 29 s (1 face) to 2.4 min (14 faces) on 16 vCPUs, summing to 3.5 min.", "r²SCAN relaxation in a fixed cell, 5 runs (spin-polarised, cell with vacuum): from 77 s (16 atoms, 100 k-points, 5 steps) to 8.1 min (48 atoms, 25 k-points, 4 steps) on 16 vCPUs (Intel Xeon), summing to 20 min.", "r²SCAN single point, 10 runs (spin-polarised): from 43 s (16 atoms, 196 k-points, cell with vacuum) to 10 min (40 atoms, 60 k-points, cell with vacuum) on 16 vCPUs, summing to 42 min.", "Together these used 18 vCPU-hours.", "These runs were for 5 cuts of its faces together."]}}